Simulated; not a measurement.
{"formula": "Gd3GaO6", "space_group": "Cmc2_1", "property": "electronic permittivity and Born charges", "method": {"name": "HSE06 perturbation theory, with the ions held, on the structure from r²SCAN, in its magnetic order", "program": "dft", "known_error": "In our tests of HSE06 on 15 magnetic insulators, beside four in which it gave no value or didn't finish, the electronic permittivity was typically 6% from the measured one, and no crystal's mean error was much over 10%, except in two compounds of Eu, whose values were 20 and 51% too high."}, "notes": ["The indices and the reflectance, at normal incidence, hold well below the gap and above the vibrations, and the polarisability is by Clausius and Mossotti's relation. A single permittivity is a mean over directions, and the single index and the reflectance follow from the mean electronic permittivity. The principal indices are listed lowest first, and the birefringence is their spread.", "Tensors have x along a and y in the plane of a and b, and a Born tensor is that of the atom at its site's listed position, with a row for each direction of the field. An element's sites are numbered in the structure's order.", "The structure's stability wasn't tested in HSE06.", "The remaining notes are on the crystal's structure and ground state.", "The gap in r²SCAN is typically 20 to 30% too narrow, by our tests.", "r²SCAN can choose the wrong magnetic order, or give one to a crystal that really has none."], "caution": "The crystal's structure or ground state is in some doubt; see the notes after the results.", "values": {"electronic_permittivity": 3.81, "refractive_index": 1.95, "principal_refractive_indices": [1.938, 1.944, 1.971], "birefringence": 0.032, "reflectance_below_the_gap": 0.104, "electronic_polarisability_Å3_per_formula_unit": 16.0, "electronic_permittivity_tensor": [[3.78, 0, 0], [0, 3.76, 0], [0, 0, 3.88]], "born_charges_e": [{"site": "Gd1", "mean": 3.78, "tensor": [[3.71, 0, 0], [0, 3.74, -0.17], [0, -0.13, 3.89]]}, {"site": "Gd2", "mean": 3.86, "tensor": [[3.95, 0.33, 0.2], [0.25, 3.83, -0.03], [0.13, -0.07, 3.8]]}, {"site": "Ga", "mean": 2.69, "tensor": [[2.46, 0, 0], [0, 2.61, -0.11], [0, -0.01, 3.01]]}, {"site": "O1", "mean": -2.32, "tensor": [[-2.06, 0, 0], [0, -2.21, 0], [0, -0.04, -2.71]]}, {"site": "O2", "mean": -2.25, "tensor": [[-2.25, 0, 0], [0, -2.45, 0.17], [0, 0.23, -2.04]]}, {"site": "O3", "mean": -2.3, "tensor": [[-2.26, 0.28, 0.08], [0.33, -2.48, -0.26], [0.2, -0.26, -2.16]]}, {"site": "O4", "mean": -2.51, "tensor": [[-2.63, -0.08, -0.22], [-0.05, -2.19, -0.15], [-0.15, -0.12, -2.72]]}]}, "structure": {"cell": {"a": 8.984, "b": 11.264, "c": 5.477}, "sites": [["Gd", "4a", 0, 0.1032, 0], ["Gd", "8b", 0.193, 0.3944, 0.0452], ["Ga", "4a", 0, 0.3074, 0.5777], ["O", "4a", 0, 0.2846, 0.2456], ["O", "4a", 0, 0.4594, 0.7142], ["O", "8b", 0.1563, 0.2375, 0.7508], ["O", "8b", 0.16, 0.0152, 0.2741]], "relaxed_in": "r²SCAN", "starting_structure": "a measured one from the Crystallography Open Database"}, "ground_state": {"method": "r²SCAN", "program": "dft", "energy_above_hull_meV_per_atom": 0, "magnetic_order": "antiferromagnetic", "kind_of_order_is_decided_in_this_method": false}, "notes_on_the_results": {"notes": ["The field's k-mesh was a little too coarse. So HSE06's response is corrected by half of the change that PBEsol shows from that mesh to a converged one, since HSE06's electronic permittivity changed by about that share in our tests. Uncorrected, the mean electronic permittivity is 3.75.", "The remaining notes are on the crystal's structure and ground state.", "The magnetic order is undecided, since the lowest states are too close to rank with confidence."]}, "run_times": {"this_property": ["HSE06 single point (20 atoms, 8 k-points, spin-polarised): 1.8 min on 16 vCPUs (Intel Xeon).", "HSE06 DFPT permittivity and Born charges with their ground state (20 atoms, 8 k-points, spin-polarised): 9.2 min on 16 vCPUs (AMD EPYC).", "PBEsol single point (20 atoms, 48 k-points, spin-polarised): 32 s on 4 vCPUs (AMD EPYC).", "PBEsol single point (20 atoms, 175 k-points, spin-polarised): 50 s on 16 vCPUs (AMD EPYC).", "PBEsol single point with band energies, 2 runs (20 atoms, 175 k-points, spin-polarised): 77 s (bands at 78 k-points) and 3.5 min (bands at 10 k-points) on 16 vCPUs.", "PBEsol DFPT permittivity and Born charges with their ground state, 2 runs (20 atoms, spin-polarised): 54 s (8 k-points) and 3.4 min (48 k-points, 96-point k-mesh for the field's response in a reduced basis) on 16 vCPUs (AMD EPYC).", "Together these used 5.6 vCPU-hours."]}}